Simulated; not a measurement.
{"formula": "SrCa2O3", "space_group": "P-3m1", "property": "self-trapping of a carrier as a small polaron", "of": {"carrier": "electron"}, "method": {"name": "r²SCAN supercell at one k-point, searched from several distortions in PBEsol, with the carrier's self-interaction avoided by taking its energy from an orbital of the distorted, neutral cell and its forces from a run with a twentieth of it", "program": "VASP 6.6.1, with our DFT code for the permittivities", "known_error": "In 34 cases in oxides and halides, of which only three were free holes, it agreed with measurement on whether a carrier traps itself."}, "notes": ["A starting distortion around a single atom was calculated for Ca and Sr, and for no other element.", "The remaining notes are on the crystal's structure and ground state.", "The gap in r²SCAN is typically 20 to 30% too narrow, by our tests."], "structure": {"cell": {"a": 3.474, "c": 8.536}, "sites": [["Sr", "1a", 0, 0, 0], ["Ca", "2d", "1/3", "2/3", 0.3401], ["O", "1b", 0, 0, 0.5], ["O", "2d", "1/3", "2/3", 0.8198]], "relaxed_in": "r²SCAN", "starting_structure": "a calculated one from the Open Quantum Materials Database"}, "values": {"trapping_energy_eV": 0.0}, "ground_state": {"method": "r²SCAN", "program": "our DFT code", "energy_above_hull_meV_per_atom": 25, "magnetic_order": "none"}, "notes_on_the_results": {"notes": ["The supercell has 54 atoms, and its images lie 10.4 Å apart. In that cell, at one mean-value k-point, away from Γ, VASP relaxed three starting distortions with PBEsol, in which none bound the electron, and then the likeliest of them with r²SCAN. In r²SCAN, at that k-point, the undistorted cell's lowest empty orbital is 50% on Ca and 46% on Sr, counting only what lies within spheres about the atoms, which would miss much of it if it is s-like.", "No self-trapped electron was found. From the likeliest starting structure it spread too far to count as localised in both functionals, even when the forces that it exerts on the atoms were artificially increased. So the trapping energy is given as 0. A large polaron, wider than the cell, isn't ruled out."]}, "run_times": {"this_property": ["Our DFT code, r²SCAN single point (6 atoms, 144 k-points): 4 s on 4 vCPUs (AMD EPYC).", "Our DFT code, r²SCAN DFPT Γ-point phonons, permittivity and Born charges with their ground state (6 atoms, 144 k-points, further k-points of its own for the field's response): 31 s on 4 vCPUs (AMD EPYC).", "pydefect, finite-size charge corrections: 2 s on 4 vCPUs (AMD EPYC)."]}}